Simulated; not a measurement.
{"material": "amorphous Si₅₉Y₃₅Ge₆ oxide", "family": "silicate glasses and oxynitrides", "design": {"base": "Si", "second": "Y", "second_percent": 35, "third": "Ge", "third_percent": 6, "fourth": null, "fourth_percent": 0, "nitrogen": 0}, "nominal_atomic_percent": {"Ge": 2.12, "O": 64.6, "Si": 20.88, "Y": 12.39}, "method": "The learned potential PET-MAD-S 1.6 cooled 6 melts of about 97 atoms (starting temperature 3700 to 4400 K) at 81 to 97 K/ps, with its pressure corrected to DFT's, to 45% of their starting temperature, and then to 300 K in a few ps. r²SCAN+rVV10 then relaxed each glass's atoms and volume at 0 K. Springs kept the hot anions from pairing. So fast a quench leaves more disorder than a real glass has, and the composition may really crystallise or unmix. VASP then calculated the cells in r²SCAN+rVV10 at one k-point, without spin. A cell counts as relaxed if no force is over 0.15 eV/Å. A learned potential proposes how the ions follow a strain or a field, and directions in which it slides are pinned. That can leave one cell's modulus a fifth too high. The moduli are Voigt's averages, an upper bound. Neighbours are counted within 1.32 times the cation's usual distance to its three nearest anions, and their means are over the cations. The mean bond length averages each kind of bond's median. The formation energy is from the elements' crystals and molecules, whose runs had their own cutoff and k-meshes, with no correction. The electrons' responses are plain r²SCAN's. The spectrum is of independent electrons on a finer mesh, with the empty bands raised by HSE06's shift. Tauc's line is fitted where α is 30,000 to 200,000 per cm, and no gap is given where it ends well below the cells' lowest transitions. The index is at 633 nm, from ε∞ in a finite field, with that spectrum's dispersion.", "check_against_measurements": {"summary": "Against measurements on dense films and bulk glasses of oxides and oxynitrides, this method's mean error, and its root-mean-square error in a change, were: density 1% low and 5% (45 cases); Young's modulus 18% low and 21% (29 cases); index 1% high and 3% (34 cases); dielectric constant κ 3% low and 37% (76 cases); Tauc gap 13% low and 23% (31 cases, and 1 with no value). Over amorphous materials of all sorts, they were 1% high and 2% for 50 bond lengths, and 1% high and 13% for 53 coordination numbers. No formation energy or thermal conductivity was compared.", "properties": {"density": {"bar": "met", "least_change_taken_as_resolved": "12%"}, "Young's modulus": {"bar": "missed, with an error in a change of 21% (23% among films), against a bar of 11% and 64% for predicting no change", "least_change_taken_as_resolved": "26%"}, "refractive index": {"bar": "missed, with an error in a change of 4.1% among films, against a bar of 3.5% and 19% for predicting no change", "least_change_taken_as_resolved": "7%"}, "dielectric constant κ": {"bar": "missed, with an error in a change of 37% (45% among films), against a bar of 15% and 90% for predicting no change", "least_change_taken_as_resolved": "57%"}, "Tauc gap": {"bar": "missed, with an error in a change of 23%, against a bar of 9% and 39% for predicting no change", "least_change_taken_as_resolved": "26%"}, "mean bond length": {"bar": "missed, with an error in a change of 2.7% among films, against a bar of 2% and 22% for predicting no change", "least_change_taken_as_resolved": "4%"}, "mean coordination number": {"bar": "missed, with an error in a change of 13% (15% among films), against a bar of 10% and 69% for predicting no change", "least_change_taken_as_resolved": "17%"}}}, "density_g_per_cm3": {"mean": 3.442, "standard_error": 0.068, "cells": 6}, "youngs_modulus_gpa": {"mean": 77.218, "standard_error": 4.843, "cells": 6}, "refractive_index": {"mean": 1.671, "standard_error": 0.019, "cells": 4}, "static_dielectric_constant": {"mean": 8.56, "standard_error": 0.521, "cells": 4}, "tauc_gap_ev": {"mean": 6.329, "standard_error": 0.095, "cells": 4}, "mean_coordination": {"mean": 4.85, "standard_error": 0.062, "cells": 6}, "mean_bond_length_angstrom": {"mean": 1.951, "standard_error": 0.01, "cells": 6}, "formation_energy_ev_per_atom": {"mean": -3.188, "standard_error": 0.009, "cells": 6}, "reuss_lower_bound_on_youngs_modulus_gpa": 62.433, "neighbours": {"Ge": {"O": {"number": 4.167, "median_distance_angstrom": 1.752}}, "O": {"Ge": {"number": 0.133, "median_distance_angstrom": 1.752}, "Si": {"number": 1.303, "median_distance_angstrom": 1.629}, "Y": {"number": 1.221, "median_distance_angstrom": 2.317}}, "Si": {"O": {"number": 4.016, "median_distance_angstrom": 1.629}}, "Y": {"O": {"number": 6.375, "median_distance_angstrom": 2.317}}}, "spectrum": {"note": "Near and below the gap it includes the defect states that so fast a quench leaves.", "photon_energy_ev": [5.3, 5.8, 6.3, 6.8, 7.3, 7.8, 8.3, 8.8, 9.3], "epsilon_2": [0.0, 0.009, 0.049, 0.152, 0.393, 0.884, 1.517, 2.007, 2.41]}, "notes_on_the_results": {"remarks": ["HSE06's highest filled and lowest empty levels at Γ, which may be a defect's, lie 5.31, 5.76, 5.50, 5.75 eV apart in the cells. It puts the six levels on each side of the gap 1.20 eV further apart, on average, than r²SCAN does.", "Tauc's line is fitted to the cells' mean r²SCAN spectrum of independent electrons, raised by that much, where α is 30,000 to 200,000 cm⁻¹. α first reaches 10,000 cm⁻¹ at 6.45 eV and 100,000 cm⁻¹ at 7.50 eV.", "The cells' own indices are 1.625, 1.687, 1.657, 1.714, and those cells' mean density is 3.451 g/cm³."]}, "run_times": ["melt and quench on the learned potential PET-MAD-S 1.6 (with VASP's single points, to correct its pressure), 6 runs (96 to 99 atoms): 5,118 to 7,444 s each on 4 vCPUs (AMD EPYC, Intel Xeon).", "r²SCAN+rVV10 relaxation in VASP, 6 runs (96 to 99 atoms): 394 to 1,539 s each on 16 vCPUs (AMD EPYC, Intel Xeon).", "r²SCAN response to a field in VASP, 4 runs (96 to 99 atoms): 1,271 to 2,756 s each on 16 vCPUs (AMD EPYC).", "r²SCAN+rVV10 force constants in VASP, 4 runs (96 to 99 atoms): 639 to 1,496 s each on 16 vCPUs (AMD EPYC, Intel Xeon).", "r²SCAN+rVV10 elastic constants in VASP, 6 runs (96 to 99 atoms): 1,523 to 2,320 s each on 16 vCPUs (AMD EPYC, Intel Xeon).", "HSE06 levels in VASP, 4 runs (96 to 99 atoms): 137 to 245 s each on 16 vCPUs (AMD EPYC, Intel Xeon).", "r²SCAN optical spectrum in VASP, 4 runs (96 to 99 atoms): 678 to 1,116 s each on 16 vCPUs (AMD EPYC)."]}